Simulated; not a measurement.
{"formula": "HfNbGa", "space_group": "P4/nmm", "property": "orbital make-up of the electronic states", "method": {"name": "r²SCAN, with Löwdin's projections of the states", "program": "our DFT code", "known_error": "In our tests on 61 crystals, our DFT code and VASP agreed within 0.05 eV on a centre and 1 point on a share nine times in ten, but another choice of orbitals often changes a share by 10 to 60% of itself, and typically moves a centre by 0.1 eV, or by 0.3 for an early metal's d and 0.7 for a metal's p."}, "notes": ["Our DFT code projects the states on free atoms' orbitals, made orthogonal by Löwdin's method, and our own script averages over energy, so counts and shares are approximate.", "A shell's centre is the mean energy of the middle 80% of its filled states, over all its element's atoms, and its marks are the means around their 10% and 90% points. Its count includes its share of the bonds, so a formally empty shell has one too.", "Energies are from the Fermi level, and states are counted down to −17 eV. A shell may have gaps between its marks, so its centre is a mean and needn't be a level. Weight in a distant band can pull a mark far out, and the centre too.", "Densities of states are of both spins, and are converged to about 5%, except beside narrow peaks and in dips. Those at the Fermi level are averaged over about 0.1 eV, so beside a steep edge they take in its tail.", "The rest of the states lies in shells that aren't named, such as most elements' outer s, or in no orbital, as between the atoms. Most metals' empty p shells aren't projected on, so their neighbours' counts and shares take in part of that weight.", "These states are calculated without spin–orbit coupling, which would split Hf 5d."], "structure": {"origin_choice": 2, "cell": {"a": 3.838, "c": 7.525}, "sites": [["Hf", "2c", 0.25, 0.25, 0.3585], ["Nb", "2a", 0.75, 0.25, 0], ["Ga", "2c", 0.25, 0.25, 0.7306]], "relaxed_in": "r²SCAN", "starting_structure": "a calculated one from the Alexandria database"}, "values": {"filled_shells": {"Hf 5d": {"electrons_per_atom": 2.9, "centre_eV": -1.61, "lower_mark_eV": -5.3, "upper_mark_eV": -0.3}, "Nb 4d": {"electrons_per_atom": 4.3, "centre_eV": -1.89, "lower_mark_eV": -4.5, "upper_mark_eV": -0.5}, "Ga 4s": {"electrons_per_atom": 1.1, "centre_eV": -6.81, "lower_mark_eV": -8.0, "upper_mark_eV": -3.7}, "Ga 4p": {"electrons_per_atom": 2.4, "centre_eV": -2.31, "lower_mark_eV": -4.6, "upper_mark_eV": -0.8}}, "states_at_the_fermi_level_per_eV_per_atom": 0.73, "mean_states_per_eV_per_atom_in_ranges_from_the_fermi_level": {"−1.5 to 0 eV": 0.96, "−0.3 to 0 eV": 0.8, "0 to 0.3 eV": 0.68, "0 to 1.5 eV": 0.46}, "shares_at_the_fermi_level_percent": {"Hf 5d": 42, "Nb 4d": 42, "Ga 4p": 10, "Ga 4s": 1, "the rest": 5}, "states_at_the_fermi_level_per_eV_per_atom_of_its_element": {"Hf 5d": 0.92, "Nb 4d": 0.91, "Ga 4s": 0.014, "Ga 4p": 0.22}}, "ground_state": {"method": "r²SCAN", "program": "our DFT code", "energy_above_hull_meV_per_atom": 32, "magnetic_order": "none"}, "notes_on_the_results": {"notes": ["Within 1.5 eV of the Fermi level the density of states, per eV and atom and averaged over about 0.1 eV, is highest (1.43) at −1.40 eV. It stays above half of that from −2.28 to −0.83 eV, which reaches beyond those 1.5 eV. Within 1.5 eV of the Fermi level it is lowest (0.31) at +1.00 eV."]}, "run_times": {"this_property": ["Our DFT code, r²SCAN single point with density of states (6 atoms, 405 k-points, 2,601-point k-mesh for the density of states): 32 s on 4 vCPUs (AMD EPYC)."]}}